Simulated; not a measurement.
{"formula": "SmEr3S6", "space_group": "P2_1/m", "property": "relaxed structure and formation energy", "method": {"name": "r²SCAN", "program": "our DFT code", "known_error": "On compounds of trivalent lanthanides with 4f in the core in our tests, it missed measured volumes by 1.5% and five formation enthalpies by 0.1 eV per atom on average. Its competing phases and elements may have used any of our builds. Put on one zero, their energies agreed within 0.13 meV per atom in nine of ten, but about one magnetic run in fifty ended in another state."}, "notes": ["A learned potential took the relaxation's first steps, and DFT finished it. No distortion of lower symmetry was looked for, except any that an order of spins or orbitals brings, so the crystal may be unstable against one.", "The hull is built from a list of measured and predicted phases of these elements, in the same method. Most of those were relaxed by a learned potential and then loosely by DFT, which in a few left the potential's cell as it was.", "A label such as Er1 counts that element's sites, in the structure's order.", "Our list of phases has no other structure of this formula, so none was compared.", "Sm and Er are calculated as trivalent, with their 4f electrons held in the core, so those moments and levels are left out. Their PAW files are pslibrary's, regenerated with an added f projector that was set by agreement with VASP.", "Holding 4f in the core leaves false steps in formation energy from one lanthanide to the next. The energy above the hull mostly cancels these steps. A frozen 4f shell overstates the lanthanides' contraction. In our r²SCAN tests against measured cells, insulators' volumes were typically 2% too large with Pr or Nd and 1 to 2% too small with Dy to Tm, against 0.5% too large with Y, La or Lu. Sm's empty 4f level may really lie below the conduction band, and narrow the gap.", "The gap in r²SCAN is typically 20 to 30% too narrow, by our tests."], "structure": {"cell": {"a": 10.965, "b": 3.933, "c": 11.23, "beta": 108.84}, "sites": [["Sm", "2e", 0.0475, 0.25, 0.1938], ["Er", "2e", 0.1613, 0.25, 0.5858], ["Er", "2e", 0.4384, 0.25, 0.3324], ["Er", "2e", 0.681, 0.25, 0.0023], ["S", "2e", 0.1159, 0.25, 0.9633], ["S", "2e", 0.3955, 0.25, 0.56], ["S", "2e", 0.4775, 0.25, 0.1122], ["S", "2e", 0.738, 0.25, 0.7733], ["S", "2e", 0.8046, 0.25, 0.2511], ["S", "2e", 0.9183, 0.25, 0.5949]], "relaxed_in": "r²SCAN", "before_relaxation": {"source": "a calculated one from the Materials Project", "space_group": "P2_1/m", "cell": {"a": 10.963, "b": 3.933, "c": 11.226, "beta": 108.88}, "sites": [["Sm", "2e", 0.0475, 0.25, 0.1938], ["Er", "2e", 0.1613, 0.25, 0.586], ["Er", "2e", 0.4387, 0.25, 0.3325], ["Er", "2e", 0.6807, 0.25, 0.0022], ["S", "2e", 0.116, 0.25, 0.9632], ["S", "2e", 0.3955, 0.25, 0.5599], ["S", "2e", 0.4775, 0.25, 0.1122], ["S", "2e", 0.7377, 0.25, 0.7735], ["S", "2e", 0.8045, 0.25, 0.2511], ["S", "2e", 0.9183, 0.25, 0.5948]]}}, "values": {"formation_energy_eV_per_atom": -2.417, "energy_above_hull_meV_per_atom": 0, "band_gap_eV": 1.36, "gap_is_direct": true, "least_direct_gap_eV": 1.36, "density_g_per_cm3": 6.12, "volume_Å3_per_atom": 22.92, "magnetic_order_without_4f_moments": "none", "dimensions_of_bonding": 3, "is_polar": false, "nearest_neighbours_Å": {"Er–S": 2.63, "Sm–S": 2.85}, "neighbours": {"Sm": "8 S at 2.85 to 3.01 Å", "Er1 and Er2": "6 S at 2.63 to 2.76 Å [ErS₆ octahedron, angles 83 to 99°]", "Er3": "7 S at 2.66 to 2.90 Å", "S1": "3 Sm (2 at 2.85 and 1 at 2.92 Å) and 2 Er at 2.90 Å", "S2 and S3": "4 Er at 2.64 to 2.88 Å", "S4": "3 Er (2 at 2.74 and 1 at 2.84 Å) and 2 Sm at 3.00 Å", "S5": "3 Er (2 at 2.63 and 1 at 2.68 Å) and 1 Sm at 2.94 Å", "S6": "3 Er (1 at 2.70 and 2 at 2.76 Å) and 2 Sm at 3.01 Å"}, "shortest_distances_of_other_pairs_Å": {"Sm–Er": 3.9, "Sm–Sm": 3.93, "Er–Er": 3.93}, "lowest_mixture_of_other_formulas": [{"formula": "Er2S3", "space_group": "Ia-3", "share_of_atoms": 0.5, "formation_energy_eV_per_atom": -2.407, "structure_is_by_analogy": true}, {"formula": "SmErS3", "space_group": "P2_1/m", "share_of_atoms": 0.5, "formation_energy_eV_per_atom": -2.405, "structure_is_by_analogy": true}], "energy_above_that_mixture_meV_per_atom": -11}, "notes_on_the_results": {"notes": ["Through its 8 S, Sm shares faces with 2 Sm and 1 Er, edges with 2 Sm and 6 Er, and corners with 6 Er. Through its 6 S, Er1 shares edges with 3 Sm and 4 Er, and corners with 2 Sm and 5 Er (Er–S–Er 119 to 129°). Through its 6 S, Er2 shares edges with 1 Sm and 6 Er, and corners with 2 Sm and 4 Er (Er–S–Er 119 to 142°). Through its 7 S, Er3 shares a face with 1 Sm, edges with 2 Sm and 6 Er, and corners with 2 Sm and 3 Er.", "The formation energy is relative to rhombohedral Sm, hcp Er (taken without spin, though weak 5d moments would lower that metal by about 20 meV per atom in r²SCAN with 4f frozen) and orthorhombic S₈.", "The Er₂S₃ in the mixture lies 11 meV per atom below a measured form, which is in space group P2_1/m (COD 1526828).", "The relaxed crystal is itself among the listed phases, one from the Materials Project, and the Materials Project or the COD lists a sample in its space group.", "No moments survive from a start with parallel spins.", "The band gap is direct, at Γ."]}, "run_times": {"relaxation_and_ground_state": ["The learned potential PET-OMat, first guess at the structure, which DFT may not use (20 atoms): 14 s on 4 vCPUs (AMD EPYC).", "Our DFT code, r²SCAN single point (20 atoms, 24 k-points, spin-polarised): 21 s on 4 vCPUs (AMD EPYC).", "Our DFT code, r²SCAN single point (20 atoms, 90 k-points): 12 s on 16 vCPUs (AMD EPYC).", "Our DFT code, r²SCAN relaxation (20 atoms, 24 k-points, 6 steps): 12 s on 16 vCPUs (AMD EPYC).", "Our DFT code, r²SCAN single point with band energies (20 atoms, 24 k-points, bands at 57 k-points): 16 s on 16 vCPUs (AMD EPYC).", "Our DFT code, r²SCAN single point with band energies (20 atoms, 24 k-points, bands at 5 k-points): 14 s on 4 vCPUs (AMD EPYC).", "Together these used 14 vCPU-minutes."]}}